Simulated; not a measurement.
{"formula": "Y2ZnSnGe", "space_group": "Pmmn", "property": "Mössbauer parameters", "of": {"nucleus": "119Sn"}, "method": {"name": "r²SCAN", "program": "dft", "known_error": "In our tests its isomer shifts missed 27 measured ones by 0.12 mm/s on average, and its splittings were typically a quarter off, and too large for tin(II)."}, "notes": ["The parameters are for atoms at rest. Velocities are for the γ ray of 23.87 keV. The splitting has the sign of eQVzz, for the excited level's tabulated quadrupole moment Q of −132 mb (Stone, IAEA, INDC(NDS)-0833, 2021).", "The isomer shift is against CaSnO₃ or SnO₂, from the density at the nucleus by a straight line that is fitted to the measured shifts of 27 sites. How well it ranks similar crystals hasn't been tested.", "Spin–orbit coupling is left out, which can move the gradients at and beside Sn. In our tests it moved some heavy elements' by next to nothing, and Bi's in Bi₂Se₃ by over half.", "Where the asymmetry is near 1, the signs and Vzz's axis say little."], "values": {"sites": {"Sn": {"isomer_shift_mm_per_s": 1.85, "quadrupole_splitting_mm_per_s": -0.31, "Vzz_1e21_V_per_m2": 3.4, "asymmetry": 0.85, "Vzz_axis": "along b"}}}, "structure": {"origin_choice": 2, "cell": {"a": 4.385, "b": 7.359, "c": 7.559}, "sites": [["Y", "4e", 0.25, 0.5052, 0.2189], ["Zn", "2a", 0.25, 0.25, 0.5944], ["Sn", "2b", 0.25, 0.75, 0.5982], ["Ge", "2a", 0.25, 0.25, 0.9183]], "relaxed_in": "r²SCAN", "starting_structure": "a calculated one from the Alexandria database"}, "ground_state": {"method": "r²SCAN", "program": "dft", "energy_above_hull_meV_per_atom": 64, "magnetic_order": "none"}, "notes_on_the_results": {"notes": ["By Löwdin's projections, Sn's valence shell holds 1.47 s and 3.52 p electrons, of which the p orbital along the axis of Vzz holds 1.18 electrons, and the two across it 1.17 each on average. These counts move charge from anions to cations, so they compare only between sites with like neighbours, and to about 0.03 electron. In our tests an imbalance of under 0.2 electron followed the gradient poorly. In a few test crystals an s electron was worth about +3.6 mm/s of shift, and a p electron −0.4."]}, "run_times": {"this_property": ["r²SCAN single point with electric field gradients, 2 runs (10 atoms): 14 s (720 k-points) and 26 s (1,664 k-points) on 16 vCPUs (AMD EPYC).", "r²SCAN single point (10 atoms, 400 k-points): 43 s on 4 vCPUs (AMD EPYC).", "Together these used 14 vCPU-minutes."]}}